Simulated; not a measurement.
{"formula": "CoRe2O8", "space_group": "P-3m1", "property": "magnetic ground state among collinear orders", "method": {"name": "r²SCAN+U+rVV10 (U = 2.3 eV on Co)", "program": "dft", "known_error": "On oxides and halides with a U in our tests, it told rightly whether a magnet has a net moment or is an antiferromagnet in 158 of 184, missed measured ordered moments by 0.3 μB on average, and gave an order to 10 of 11 that really have none. Its competing phases and elements may have used one too. Put on one zero, their energies agreed within 0.13 meV per atom in nine of ten, but about one magnetic run in fifty ended in another state."}, "notes": ["The moments are spins alone, and a site's is that within a sphere whose radius is about 0.4 of its atom's shortest bond.", "The values with spin–orbit coupling rest on a further run, with no atom moved and the spins started along c. All the others leave it out.", "In our tests on oxides, the gap in r²SCAN with a U missed measured ones by 0.5 eV on average, and was about as often too wide as too narrow."], "caution": "Some of these results are doubtful; see the notes after them.", "structure": {"cell": {"a": 5.749, "c": 5.901}, "sites": [["Co", "1a", 0, 0, 0], ["Re", "2d", "1/3", "2/3", 0.291], ["O", "2d", "1/3", "2/3", 0.581], ["O", "6i", 0.1692, 0.8308, 0.195]], "relaxed_in": "r²SCAN+U+rVV10 (U = 2.3 eV on Co)", "starting_structure": "a calculated one from the Materials Project"}, "values": {"magnetic_order": "ferromagnetic", "kind_of_order_is_decided_in_this_method": false, "net_moment_μB_per_formula_unit": 3.0, "magnetisation_T": 0.21, "site_moments_μB": {"Co": 2.62}, "with_spin_orbit": {"sizes_of_spin_moments_μB": {"Co": 2.62}, "net_spin_moment_μB_per_formula_unit": 3.0}, "without_it_on_the_same_k_points": {"sizes_of_spin_moments_μB": {"Co": 2.62}, "net_spin_moment_μB_per_formula_unit": 3.0}, "list_of_orders": [{"order": "spins opposed in none of the Co–Co pairs at 5.75 Å and all at 5.90 Å", "energy_meV_per_magnetic_atom": 0.0}, {"order": "parallel spins", "energy_meV_per_magnetic_atom": 0}, {"order": "spins opposed in 1/3 of the Co–Co pairs at 5.75 Å and all at 5.90 Å", "energy_meV_per_magnetic_atom": 1.2}, {"order": "spins opposed in 2/3 of the Co–Co pairs at 5.75 Å and none at 5.90 Å", "energy_meV_per_magnetic_atom": 2.5}]}, "measured": ["Measured: saturation moment per atom 0.1818 μB (powder, 2 K, VSM M-H curve to 9 T)."], "ground_state": {"method": "r²SCAN+U+rVV10", "program": "dft", "energy_above_hull_meV_per_atom": 0}, "notes_on_the_results": {"notes": ["By their coarse meshes of k-points, the list's energies can be several meV off.", "The magnetic order is undecided, since the lowest states are too close to rank with confidence. One of them has opposed spins and no net moment, and the values are for another.", "This is the lowest state found from six collinear starts. The list's distances and energies, per Co, are from rougher runs with fewer k-points, on the structure relaxed from parallel spins. With the full k-points, and relaxed only where that promised a gain, the best other state lies within 0.1 meV per Co of it. The gap depends on the order: in r²SCAN+U+rVV10 and on the same k-points, another state, with opposed spins and no net moment, has a gap that is 0.07 eV wider. The list leaves out further states, from +2.5 up.", "The electrons with a U may settle in several states, and this is the lowest that a search found in this cell."]}}